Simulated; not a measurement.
{"material": "Ta(110) on Ti-ended Ti₂GaC(0001) (211 MAX structure)", "family": "metal films on conducting carbides and nitrides", "design": {"metal": "Ta(110)", "substrate": "Ti2GaC(0001):Ti"}, "interface": "Ta(110) on Ti-ended Ti₂GaC(0001) (211 MAX structure)", "metal_structure": "bcc", "model": "A clean film on a clean face, at 0 K. It is strained to a common cell with at least six of its atoms to a layer, and never to a smaller one or a multiple of that, even where the two lattices match, so it usually meets the face at many different sites. The work of adhesion is the work to part them, or twice the metal's surface energy if that is less. The contact angle follows from it by the Young–Dupré equation.", "method": "r²SCAN+rVV10 with PAW at 450 eV, in the DFT code. The learned potential PET-MAD searched for the face's reconstruction and the film's placing, and DFT relaxed the lowest that it found, with the ceramic's lower half held and the film's outer layers rigid. There is no dipole correction. Each material's crystal and surface energy, and an insulator's band edges, were calculated once beforehand, and aren't among this design's timed runs.", "check_against_measurements": {"summary": "The work of adhesion was compared with published wetting, mostly read at second hand (Samsonov 1980, Xiao 1996, Nicholas 1998, Frage 2002, and others). Nearly all is of liquid drops, whose works were divided by 0.78, the median ratio of the liquids' measured tensions to the calculated surface energies. Only six pairs on these crystals were scored, too few for a verdict. Changes between Ag, Cu, Co and Ni on TiN were 0.89 J/m² off, against 1.68 for predicting none. The one change of substrate was 2.7 J/m² off, against a single doubtful angle for Co on ZrN, so the least change is supported only for a change of metal. On TiN and TiC, Ag, Cu, Co and Sn came out 0.5 to 1.2 J/m² too high. Pairs that reacted in the laboratory or were disputed were left out, though some are allowed here, such as Co on TiC. The angle was not scored, and the height is unchecked. Those six are all on the rock salt structure. Two that were found later, Cu on Mo₂C and Ag on Ti₂SnC, were missed by 0.1 and 0.2 J/m². The second was calculated to wet fully, so its value is just twice silver's surface energy. The other structures are unchecked, as are films of Sb, Bi and compounds.", "properties": {"work of adhesion": {"bar": "missed, with an error in a change of 1.30 J/m² where at most 0.45 was allowed, on 4 independent changes where 8 were needed", "least_change_taken_as_resolved": "1.5 J/m²"}}}, "warnings": ["This face's ending names its highest atoms, or an ionic crystal's highest cation, which needn't make up its whole outer plane."], "work_of_adhesion_J_per_m2": 4.85, "work_to_part_J_per_m2": 4.85, "work_to_part_before_sides_relax_J_per_m2": 4.95, "work_to_part_by_PET_MAD_J_per_m2": 4.52, "contact_angle_degrees": 46, "metal_surface_energy_J_per_m2": 2.86, "ceramic_surface_energy_mean_of_both_faces_J_per_m2": 2.48, "first_layer_above_highest_ceramic_atom_angstrom": 2.49, "first_layer_to_nearest_ceramic_atom": {"Ta–Ti": {"least_angstrom": 2.87, "mean_angstrom": 2.89}, "Ta–C": {"least_angstrom": 3.69, "mean_angstrom": 3.81}, "Ta–Ga": {"least_angstrom": 7.13, "mean_angstrom": 7.14}}, "in_the_top_angstrom_of_a_cell_of_the_bare_face": "1 Ti", "area_angstrom2": 81.2, "film_principal_strains": [-0.0098, -0.0298], "angle_as_laid_between_film_shortest_in_plane_bond_and_face_shortest_repeat_degrees": 0.0, "k_mesh": [5, 2, 1], "crystals": ["Ti₂GaC is indexed in P63/mmc, with a = 3.061 Å, c = 13.313 Å, as DFT relaxed it. It started from the Materials Project's entry mp-12537, which PET-MAD relaxed first."], "structure_relaxed_by_PET_MAD": {"cell_angstrom": [[4.592, 2.651, 0.0], [-7.653, 13.255, 0.0], [0.0, 0.0, 31.776]], "elements": ["Ti", "Ti", "Ti", "Ti", "Ti", "Ti", "Ti", "Ti", "Ti", "Ti", "C", "C", "C", "C", "C", "C", "C", "C", "C", "C", "Ti", "Ti", "Ti", "Ti", "Ti", "Ti", "Ti", "Ti", "Ti", "Ti", "Ga", "Ga", "Ga", "Ga", "Ga", "Ga", "Ga", "Ga", "Ga", "Ga", "Ti", "Ti", "Ti", "Ti", "Ti", "Ti", "Ti", "Ti", "Ti", "Ti", "C", "C", "C", "C", "C", "C", "C", "C", "C", "C", "Ti", "Ti", "Ti", "Ti", "Ti", "Ti", "Ti", "Ti", "Ti", "Ti", "Ga", "Ga", "Ga", "Ga", "Ga", "Ga", "Ga", "Ga", "Ga", "Ga", "Ta", "Ta", "Ta", "Ta", "Ta", "Ta", "Ta", "Ta", "Ta", "Ta", "Ta", "Ta", "Ta", "Ta", "Ta", "Ta", "Ta", "Ta", "Ta", "Ta", "Ta", "Ta", "Ta", "Ta", "Ta", "Ta", "Ta", "Ta", "Ta", "Ta", "Ta", "Ta", "Ta", "Ta", "Ta", "Ta", "Ta", "Ta", "Ta", "Ta", "Ta", "Ta", "Ta", "Ta"], "positions_angstrom": [[-4.601, 9.722, 16.626], [-3.096, 12.352, 16.629], [-3.02, 7.104, 16.616], [-1.512, 9.74, 16.624], [-1.493, 4.444, 16.597], [0.052, 7.108, 16.606], [-0.039, 1.734, 16.608], [1.532, 4.414, 16.595], [-6.178, 12.335, 16.626], [3.0, 1.72, 16.622], [-1.558, 13.235, 15.459], [-4.634, 13.224, 15.458], [0.012, 10.613, 15.458], [-3.069, 10.598, 15.46], [1.561, 7.978, 15.441], [-1.503, 7.974, 15.452], [3.055, 5.302, 15.442], [0.019, 5.32, 15.438], [4.547, 2.62, 15.456], [1.5, 2.632, 15.449], [-1.538, 11.482, 14.32], [-4.615, 11.471, 14.32], [0.019, 8.854, 14.315], [-3.053, 8.843, 14.319], [1.542, 6.197, 14.306], [-1.509, 6.205, 14.31], [3.038, 3.519, 14.31], [-0.007, 3.532, 14.306], [-3.095, 14.117, 14.318], [1.497, 0.862, 14.315], [-4.595, 9.718, 12.121], [-3.071, 12.364, 12.122], [-3.055, 7.082, 12.116], [-1.528, 9.726, 12.119], [-1.528, 4.43, 12.114], [0.006, 7.085, 12.114], [-0.012, 1.762, 12.119], [1.526, 4.42, 12.116], [-6.138, 12.362, 12.123], [3.044, 1.758, 12.122], [-1.531, 11.488, 9.931], [-4.592, 11.488, 9.931], [-0.0, 8.837, 9.931], [-3.061, 8.837, 9.931], [1.531, 6.186, 9.931], [-1.531, 6.186, 9.931], [3.061, 3.535, 9.931], [-0.0, 3.535, 9.931], [-3.061, 14.139, 9.931], [1.531, 0.884, 9.931], [-6.122, 10.604, 8.8], [-4.592, 13.255, 8.8], [-4.592, 7.953, 8.8], [-3.061, 10.604, 8.8], [-3.061, 5.302, 8.8], [-1.53, 7.953, 8.8], [-1.53, 2.651, 8.8], [0.0, 5.302, 8.8], [0.0, 0.0, 8.8], [1.531, 2.651, 8.8], [-4.591, 9.721, 7.637], [-3.061, 12.372, 7.637], [-3.061, 7.07, 7.637], [-1.53, 9.721, 7.637], [-1.53, 4.419, 7.637], [0.0, 7.07, 7.637], [0.0, 1.768, 7.637], [1.531, 4.419, 7.637], [-6.122, 12.372, 7.637], [3.062, 1.768, 7.637], [-1.532, 11.488, 5.5], [-4.593, 11.488, 5.5], [-0.001, 8.837, 5.5], [-3.062, 8.837, 5.5], [1.53, 6.186, 5.5], [-1.532, 6.186, 5.5], [3.06, 3.535, 5.5], [-0.001, 3.535, 5.5], [-3.062, 14.139, 5.5], [1.53, 0.884, 5.5], [0.554, 5.431, 19.14], [-0.777, 3.041, 19.133], [2.484, 3.292, 19.127], [-1.297, 7.569, 19.147], [-2.688, 5.173, 19.14], [-3.035, 9.731, 19.146], [-4.472, 7.322, 19.15], [-4.739, 11.93, 19.131], [-1.587, 12.152, 19.143], [-6.523, 14.132, 19.121], [-3.319, 14.358, 19.122], [2.211, 5.535, 21.513], [0.838, 3.136, 21.51], [-0.541, 0.734, 21.511], [0.375, 7.689, 21.522], [-1.006, 5.284, 21.518], [-1.422, 9.868, 21.526], [-2.825, 7.449, 21.526], [-3.195, 12.061, 21.522], [-4.604, 9.639, 21.526], [-4.988, 14.234, 21.513], [-6.382, 11.825, 21.518], [0.614, 5.424, 23.946], [-0.777, 3.014, 23.946], [2.423, 3.255, 23.946], [-1.194, 7.593, 23.946], [-2.586, 5.183, 23.946], [-3.003, 9.762, 23.946], [-4.395, 7.352, 23.946], [-4.812, 11.931, 23.946], [-1.612, 12.172, 23.946], [-6.621, 14.1, 23.946], [-3.421, 14.341, 23.946], [2.214, 5.545, 26.276], [0.823, 3.135, 26.276], [-0.568, 0.724, 26.276], [0.406, 7.714, 26.276], [-0.986, 5.304, 26.276], [-1.403, 9.883, 26.276], [-2.795, 7.473, 26.276], [-3.212, 12.052, 26.276], [-4.604, 9.642, 26.276], [-5.021, 14.221, 26.276], [-6.412, 11.811, 26.276]]}, "structure_relaxed_by_DFT": {"cell_angstrom": [[4.592, 2.651, 0.0], [-7.653, 13.255, 0.0], [0.0, 0.0, 31.776]], "elements": ["Ti", "Ti", "Ti", "Ti", "Ti", "Ti", "Ti", "Ti", "Ti", "Ti", "C", "C", "C", "C", "C", "C", "C", "C", "C", "C", "Ti", "Ti", "Ti", "Ti", "Ti", "Ti", "Ti", "Ti", "Ti", "Ti", "Ga", "Ga", "Ga", "Ga", "Ga", "Ga", "Ga", "Ga", "Ga", "Ga", "Ti", "Ti", "Ti", "Ti", "Ti", "Ti", "Ti", "Ti", "Ti", "Ti", "C", "C", "C", "C", "C", "C", "C", "C", "C", "C", "Ti", "Ti", "Ti", "Ti", "Ti", "Ti", "Ti", "Ti", "Ti", "Ti", "Ga", "Ga", "Ga", "Ga", "Ga", "Ga", "Ga", "Ga", "Ga", "Ga", "Ta", "Ta", "Ta", "Ta", "Ta", "Ta", "Ta", "Ta", "Ta", "Ta", "Ta", "Ta", "Ta", "Ta", "Ta", "Ta", "Ta", "Ta", "Ta", "Ta", "Ta", "Ta", "Ta", "Ta", "Ta", "Ta", "Ta", "Ta", "Ta", "Ta", "Ta", "Ta", "Ta", "Ta", "Ta", "Ta", "Ta", "Ta", "Ta", "Ta", "Ta", "Ta", "Ta", "Ta"], "positions_angstrom": [[-4.598, 9.72, 16.627], [-3.083, 12.352, 16.627], [-3.036, 7.101, 16.62], [-1.519, 9.739, 16.625], [-1.501, 4.44, 16.613], [0.033, 7.105, 16.616], [-0.007, 1.737, 16.618], [1.546, 4.415, 16.612], [-6.154, 12.335, 16.625], [3.034, 1.724, 16.624], [-1.548, 13.239, 15.432], [-4.616, 13.23, 15.428], [0.01, 10.613, 15.44], [-3.065, 10.601, 15.436], [1.558, 7.974, 15.444], [-1.509, 7.971, 15.442], [3.073, 5.305, 15.443], [0.025, 5.319, 15.446], [4.571, 2.627, 15.429], [1.524, 2.638, 15.435], [-1.532, 11.484, 14.308], [-4.603, 11.475, 14.308], [0.018, 8.85, 14.31], [-3.052, 8.843, 14.309], [1.546, 6.196, 14.312], [-1.51, 6.2, 14.312], [3.054, 3.525, 14.31], [0.005, 3.536, 14.312], [-3.078, 14.122, 14.307], [1.515, 0.868, 14.308], [-4.591, 9.714, 12.118], [-3.065, 12.363, 12.118], [-3.051, 7.072, 12.121], [-1.524, 9.719, 12.12], [-1.526, 4.427, 12.123], [0.009, 7.076, 12.122], [-0.008, 1.771, 12.121], [1.528, 4.425, 12.122], [-6.129, 12.364, 12.118], [3.052, 1.765, 12.119], [-1.531, 11.488, 9.931], [-4.592, 11.488, 9.931], [0.0, 8.837, 9.931], [-3.061, 8.837, 9.931], [1.531, 6.186, 9.931], [-1.531, 6.186, 9.931], [3.061, 3.535, 9.931], [0.0, 3.535, 9.931], [-3.061, 14.139, 9.931], [1.531, 0.884, 9.931], [-6.122, 10.604, 8.8], [-4.592, 13.255, 8.8], [-4.592, 7.953, 8.8], [-3.061, 10.604, 8.8], [-3.061, 5.302, 8.8], [-1.53, 7.953, 8.8], [-1.53, 2.651, 8.8], [0.0, 5.302, 8.8], [0.0, 0.0, 8.8], [1.531, 2.651, 8.8], [-4.591, 9.721, 7.637], [-3.061, 12.372, 7.637], [-3.061, 7.07, 7.637], [-1.53, 9.721, 7.637], [-1.53, 4.419, 7.637], [0.0, 7.07, 7.637], [0.0, 1.768, 7.637], [1.531, 4.419, 7.637], [-6.122, 12.372, 7.637], [3.062, 1.768, 7.637], [-1.532, 11.488, 5.5], [-4.593, 11.488, 5.5], [-0.001, 8.837, 5.5], [-3.062, 8.837, 5.5], [1.53, 6.186, 5.5], [-1.532, 6.186, 5.5], [3.06, 3.535, 5.5], [-0.001, 3.535, 5.5], [-3.062, 14.139, 5.5], [1.53, 0.884, 5.5], [0.535, 5.413, 19.111], [-0.792, 3.019, 19.108], [2.474, 3.274, 19.11], [-1.325, 7.557, 19.118], [-2.71, 5.156, 19.116], [-3.035, 9.756, 19.118], [-4.491, 7.324, 19.118], [-4.712, 11.968, 19.117], [-1.569, 12.189, 19.117], [-6.516, 14.132, 19.115], [-3.297, 14.382, 19.117], [2.2, 5.53, 21.514], [0.827, 3.143, 21.515], [-0.548, 0.755, 21.515], [0.368, 7.675, 21.509], [-1.016, 5.272, 21.513], [-1.423, 9.872, 21.502], [-2.828, 7.442, 21.504], [-3.193, 12.086, 21.506], [-4.603, 9.654, 21.503], [-4.99, 14.266, 21.513], [-6.382, 11.857, 21.509], [0.612, 5.43, 23.863], [-0.779, 3.02, 23.863], [2.421, 3.26, 23.863], [-1.196, 7.599, 23.863], [-2.588, 5.188, 23.863], [-3.005, 9.768, 23.863], [-4.397, 7.358, 23.863], [-4.814, 11.937, 23.863], [-1.614, 12.178, 23.863], [-6.623, 14.106, 23.863], [-3.423, 14.347, 23.863], [2.213, 5.55, 26.193], [0.821, 3.14, 26.193], [-0.57, 0.73, 26.193], [0.404, 7.719, 26.193], [-0.988, 5.309, 26.193], [-1.405, 9.888, 26.193], [-2.797, 7.478, 26.193], [-3.214, 12.057, 26.193], [-4.606, 9.647, 26.193], [-5.023, 14.226, 26.193], [-6.414, 11.816, 26.193]]}, "run_times": ["search of a film's placings with PET-MAD (124 atoms): 50 s on 16 vCPUs (AMD EPYC).", "r²SCAN+rVV10 relaxation of a slab, 5 runs (44 to 124 atoms): 49 to 344 s each on 16 vCPUs (AMD EPYC, Intel Xeon)."]}